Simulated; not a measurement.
{"formula": "SrMgGe2O6", "space_group": "C2/c", "property": "spin–orbit splittings at the band edges", "method": {"name": "r²SCAN with spin–orbit coupling", "program": "dft", "known_error": "In our tests on 11 semiconductors with no atom heavier than tellurium, r²SCAN's split-off energies were typically 5% under the measured ones (in Carrier and Wei, arXiv:cond-mat/0403409), while its gaps are usually too narrow, and its spin splittings have had only one test against measurement (Sakano et al., arXiv:1205.3005)."}, "notes": ["The bands, and so the gap, were made self-consistent with spin–orbit coupling, with no atom moved.", "The crystal has an inversion, which with time reversal keeps every level twofold, so no band's spins are split.", "Coordinates of k are in the reciprocal axes of the conventional cell.", "The remaining notes are on the crystal's structure and ground state.", "The gap in r²SCAN is typically 20 to 30% too narrow, by our tests."], "caution": "The crystal's structure or ground state is in some doubt; see the notes after the results.", "structure": {"cell": {"a": 10.206, "b": 10.436, "c": 5.815, "beta": 110.45}, "sites": [["Sr", "4e", 0, 0.1122, 0.25], ["Mg", "4e", 0, 0.7722, 0.25], ["Ge", "8f", 0.1927, 0.4197, 0.1942], ["O", "8f", 0.1057, 0.28, 0.0791], ["O", "8f", 0.125, 0.0937, 0.6942], ["O", "8f", 0.1485, 0.4628, 0.4565]], "relaxed_in": "r²SCAN", "starting_structure": "a calculated one from the Alexandria database"}, "values": {"r²SCAN_gap_without_the_coupling_eV": 3.86, "r²SCAN_gap_with_the_coupling_eV": 3.86, "valence_top_at": "zone-boundary point k = (0, 1, 0)", "conduction_bottom_at": "Γ", "valence_spin_splitting_meV": 0, "valence_spin_splitting_coefficient_α_eV_Å": 0, "conduction_spin_splitting_meV": 0, "conduction_spin_splitting_coefficient_α_eV_Å": 0}, "ground_state": {"method": "r²SCAN", "program": "dft", "energy_above_hull_meV_per_atom": 112, "magnetic_order": "none"}, "notes_on_the_results": {"notes": ["Without the coupling, neither edge is a threefold level that lies clear of the other bands, so no split-off energy is given.", "The remaining notes are on the crystal's structure and ground state.", "The crystal lies 112 meV per atom above another structure of this formula, one built by analogy with a form of CaMgGe₂O₆, in space group C2/c too but with its atoms arranged differently."]}, "run_times": {"this_property": ["r²SCAN+SOC single point with band energies (20 atoms, 36 k-points, with a search for the band edges over many further k-points): 17 s on 16 vCPUs (AMD EPYC)."]}}